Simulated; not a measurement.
{"formula": "La3YRu2", "space_group": "C2/m", "property": "plasma frequency and Fermi velocity", "method": {"name": "r²SCAN", "program": "The DFT code and BoltzTraP2 26.3.1", "known_error": "In our tests on 28 metals, its plasma frequencies missed the measured ones by 13% in the median and were mostly too high, most of all in the magnets Fe and FeSn, at 1.7 and 2.6 times the measured."}, "notes": ["BoltzTraP2 interpolated the bands from 3634 irreducible k-points. The sums over the Fermi surface are at 300 K, without spin–orbit coupling. The plasma frequency is Drude's, unscreened. All electrons are taken to have one mean free path λ, which isn't calculated. Correlations that make electrons heavier are left out."], "structure": {"cell": {"a": 18.365, "b": 4.371, "c": 8.942, "beta": 105.7}, "sites": [["La", "4i", 0.0609, 0, 0.2024], ["La", "4i", 0.1893, 0, 0.5771], ["La", "4i", 0.3211, 0, 0.9598], ["Y", "4i", 0.4401, 0, 0.3254], ["Ru", "4i", 0.1279, 0, 0.8844], ["Ru", "4i", 0.3826, 0, 0.6171]], "relaxed_in": "r²SCAN", "starting_structure": "a calculated one from the Alexandria database"}, "values": {"plasma_frequency_eV": 2.7, "rms_fermi_velocity_1e5_m_per_s": 3.59, "resistivity_times_mean_free_path_1e-16_ohm_m2": 26.1, "lowest_plasma_frequency_eV": 2.01, "highest_plasma_frequency_eV": 3.09, "resistivity_times_mean_free_path_along_best_axis_1e-16_ohm_m2": 21.7, "resistivity_times_mean_free_path_along_worst_axis_1e-16_ohm_m2": 43.3}, "ground_state": {"method": "r²SCAN", "program": "dft", "energy_above_hull_meV_per_atom": 83, "magnetic_order": "none"}, "notes_on_the_results": {"notes": ["The plasma frequency is 3.09 eV along b, 2.88 along [10−1] and 2.01 at 21° from the normal to the ab plane, with a root mean square of 2.70. On their own k-mesh, these sums have 0.62 states per eV and atom at the Fermi level.", "The resistivity times λ is 21.7 × 10⁻¹⁶ Ω m² along b, 21.9 at 2° from [10−1] and 43.3 at 21° from the normal to the ab plane, with a harmonic mean of 26.1."]}, "run_times": {"this_property": ["r²SCAN single point with band energies, 12 runs (12 atoms, 135 k-points): from 11 s (bands at 176 k-points) to 65 s (bands at 1,211 k-points) on 16 vCPUs (AMD EPYC), summing to 7.7 min.", "BoltzTraP2, band interpolation and Boltzmann transport, 4 runs (12 atoms, 7 bands): from 2 s (69 irreducible k-points) to 7 s (1,352 irreducible k-points) on 4 vCPUs, summing to 14 s.", "BoltzTraP2, band interpolation and Boltzmann transport (12 atoms, 7 bands, 3,634 irreducible k-points): 35 s on 32 vCPUs (AMD EPYC).", "Together these used 2.4 vCPU-hours."]}}